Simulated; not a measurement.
{"formula": "Ti4GeSi7", "space_group": "I2_12_12_1", "property": "surface energy and work function", "of": {"face": "(1 0 1)", "terminations": ["Ti, with Si at 0.23 Å, Si at 0.54 Å, Ti at 0.78 Å, Si at 1.04 Å, Si at 1.36 Å, Ti at 1.56 Å, Si at 1.82 Å, Si at 2.10 Å, Ti at 2.34 Å, Si at 2.58 Å, Si at 2.87 Å, Ti at 3.12 Å, Si at 3.33 Å, Si at 3.65 Å, Ti at 3.91 Å and Si at 4.14 Å beneath it as cut", "Ge, with Si at 0.32 Å beneath it as cut"]}, "method": {"name": "r²SCAN on a slab", "program": "dft", "known_error": "In our r²SCAN tests, work functions were 0.2 eV too low on average and up to 0.7 (37 faces of 16 crystals), and five elements' mean surface energies within 21% of measurement; compounds' are untested."}, "notes": ["The surface stress is rough: in our test on one face of a metal, it went from 0.8 to 1.9 N/m with the mesh and the thickness.", "The cut breaks 24.0 Ti–Si (2.54 to 2.81 Å), 9.2 Si–Si (2.51 to 2.82 Å), 7.4 Ge–Si (2.58 to 2.84 Å), 7.4 Ti–Ge (2.56 to 2.79 Å) and 7.4 Ti–Ti (3.21 to 3.22 Å) bonds per nm², for the two new faces together.", "The slab's two sides differ, so its energy and stress are their means, and any pair of numbers is in the order of the terminations.", "The slab is bare and stoichiometric. A learned potential (PET-OMat) chose its cut and starting positions, from which r²SCAN relaxed it, with its middle held. A reconstruction may have been missed, and no other thickness was tried."], "structure": {"cell": {"a": 8.28, "b": 8.553, "c": 9.618}, "sites": [["Ti", "4a", 0.2494, 0, 0.25], ["Ti", "4b", 0.25, 0.5006, 0], ["Ti", "4c", 0, 0.25, 0.3747], ["Ti", "4c", 0, 0.25, 0.8766], ["Ge", "4a", 0.5862, 0, 0.25], ["Si", "4a", 0.9164, 0, 0.25], ["Si", "8d", 0.0894, 0.0015, 0.0031], ["Si", "8d", 0.1624, 0.2509, 0.1257], ["Si", "8d", 0.1633, 0.2461, 0.6218]], "relaxed_in": "r²SCAN", "starting_structure": "an ordered model of a disordered alloy, made by putting other elements into a structure from the Materials Project or the Crystallography Open Database and relaxing it with the learned potential PET-OMat", "slab": {"atoms": 48, "thickness_A": 12.6, "surface_cell": {"a": 7.65, "b": 7.65, "gamma": 68.0}}}, "values": {"mean_surface_energy_J_per_m2": 1.93, "work_function_eV": [3.64, 4.21], "mean_tensile_surface_stress_averaged_over_directions_N_per_m": 0.8, "outer_atoms_move_out_from_slab_middle_A": [{"Ti": -0.15}, {"Ge": -0.35}]}, "ground_state": {"method": "r²SCAN", "program": "dft", "energy_above_hull_meV_per_atom": 45, "magnetic_order": "none"}, "notes_on_the_results": {"notes": ["Another cut of this face gives 1.92 J/m², as the mean of its two sides."]}, "run_times": {"this_property": ["The learned potential PET-OMat, first guess at the structure, which DFT may not use (24 atoms): 13 s on 4 vCPUs (AMD EPYC).", "The learned potential PET-OMat, screening and relaxations of candidate slabs, 4 runs: from 1.7 min (at most 112 atoms, 1 face) to 3.9 min (at most 112 atoms, 13 faces) on 16 vCPUs, summing to 10 min.", "r²SCAN relaxation in a fixed cell, 6 runs (cell with vacuum): from 65 s (48 atoms, 25 k-points, 6 steps) to 4.8 min (96 atoms, 15 k-points, 13 steps) on 16 vCPUs (AMD EPYC), summing to 17 min.", "r²SCAN single point, 11 runs: from 59 s (24 atoms, 704 k-points) to 4.4 min (120 atoms, 24 k-points, cell with vacuum) on 16 vCPUs (AMD EPYC), summing to 24 min.", "Together these used 14 vCPU-hours.", "These runs were for 6 cuts of its faces together."]}}